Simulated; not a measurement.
{"formula": "SrTe", "space_group": "Fm-3m", "property": "point defect", "of": {"defect": "interstitial H"}, "method": {"name": "r²SCAN+rVV10 supercell at one k-point, searched from several starting structures in PBEsol, corrected for its size, and set against HSE06's band edges", "program": "VASP 6.6.1, with our DFT code for the band edges and the permittivity, and pydefect 0.10.1 for the correction", "known_error": "Hydrogen's levels were 0.07 eV from measured ones on average in eight semiconductors; formation energies were 0.5 eV off for Schottky and Frenkel pairs, nearly all in halides, and a like calculation of neutral oxygen vacancies was 0.8 eV off."}, "notes": ["Charges from +1 to −1 were calculated, in a supercell of 54 atoms whose images lie 14.1 Å apart. There, at one mean-value k-point, away from Γ, VASP relaxed nine defect structures with PBEsol, and then, with r²SCAN+rVV10, the best at each charge that the defect held. A relaxation stops, often at its first step in the second functional, once it is predicted to gain under 4 meV more in the first or 8 meV in the second, and that gain is counted. One that runs out of steps may have up to 50 meV left. The size correction (after Kumagai and Oba) uses a static permittivity of 10.2.", "H₂ is taken as no richer than at 1000 K and 1 bar, and all else is at 0 K.", "The remaining notes are on the crystal's structure and ground state.", "The gap in r²SCAN+rVV10 is typically 20 to 30% too narrow, by our tests.", "With spin–orbit coupling a gap in r²SCAN+rVV10 is usually too narrow, so it needn't be nearer the real one than the gap without."], "caution": "Some of these results are doubtful; see the notes after them.", "structure": {"cell": {"a": 6.666}, "sites": [["Sr", "4a", 0, 0, 0], ["Te", "4b", 0.5, 0.5, 0.5]], "relaxed_in": "r²SCAN+rVV10", "starting_structure": "a calculated one from the Materials Project"}, "values": {"host_band_gap_eV": 2.45, "stable_charges": [1, -1], "further_charges_may_be_stable": true, "transition_levels": [{"charges": "+1/-1", "above_valence_band_eV": 1.21, "below_conduction_band_eV": 1.23}], "formation_energy_with_fermi_level_at_valence_band_top_eV": {"+1": 1.01, "-1": 3.44}, "formation_energy_with_fermi_level_in_mid_gap_eV": 2.22, "growth_for_these_energies": {"favours_the_defect": "most", "chemical_potentials_from_elements_at_0_K_eV": {"H": -0.71}, "in_equilibrium_with": ["H₂ gas at 1000 K and 1 bar"]}}, "ground_state": {"method": "r²SCAN+rVV10", "program": "our DFT code", "energy_above_hull_meV_per_atom": 0, "magnetic_order": "none"}, "notes_on_the_results": {"notes": ["Aligned by the mean electrostatic potential, HSE06's valence-band top lies 0.26 eV below r²SCAN+rVV10's, and its conduction-band bottom 0.13 eV above r²SCAN+rVV10's, whose gap is 2.05 eV with the supercell's settings. These values leave out spin–orbit coupling, which narrows the ground state's gap by 0.27 eV. Unless it is said below, a deep level stays put while those edges move, so its depth changes by that edge's shift.", "The level (+1/−1) takes more than one electron at once, but there the charge 0 lies 0.08 eV higher with its hole self-trapped (and its self-interaction taken out), so near that a negative U isn't shown.", "At a charge of +1, it has 1 Te at 1.70 Å. At a charge of −1, it has 4 Sr at 2.56 to 2.61 Å and 2 Te at 3.10 Å.", "The following capture's numbers are only for information, and aren't settled, since one of its two states is never stable. At a charge of 0 the defect can capture an electron from the conduction-band bottom, which frees 1.31 eV. The atoms then move, by 5.0 amu^½ Å in mass-weighted distance, and give 0.83 eV to phonons, so the emission peaks at 0.49 eV. Of that relaxation, 0.13 eV is the correction for the cell's size, mostly for the ions' polarisation beyond it. The motion and its forces are only those within the cell. By the forces that set off that motion, the phonons' mean energy is 56 meV, and so the Huang–Rhys factor is 15. That makes the band 0.51 eV wide at half its height in the cold, and 0.57 eV at 300 K. The two states' parabolas cross 0.07 eV up, which is the classical barrier to capture without light. Any error in HSE06's gap passes into these energies. This capture is at the level (0/−1), 1.13 eV above the valence-band top and 1.31 eV below the conduction-band bottom. That isn't among the levels above, since the state at a charge of 0 misses being stable by 0.08 eV where it comes nearest. In that state the hole traps itself. 34% of its orbital is on one Te, with 27% on one H nearby. The Te's 6 bonds to Sr, of 3.24 to 3.32 Å, lengthen by between 0.04 and 0.07 Å. Of the atoms that hold it, one H and one Te close from 3.09 to 2.38 Å.", "With the Fermi level at the valence-band top, the formation energy is 2.31 eV at a charge of 0. By these runs that charge is never stable.", "Only the nearest neighbours are listed, so longer bonds may be left out. HSE06 often makes so wide a gap too narrow, by a few tenths of an eV or, in the widest, by over 2 eV, so levels may lie further from one edge or both than is given, and one just inside the true gap may be missed. The edges' error also passes into the formation energies of charged states, and of those with a shallow or localised carrier."]}, "run_times": {"this_property": ["Our DFT code, r²SCAN single point, 2 runs (2 atoms): 5 s (8×8×8 k-mesh) and 6 s (5×5×5 k-mesh) on 4 vCPUs (AMD EPYC).", "Our DFT code, r²SCAN single point with band energies, 4 runs (2 atoms): from 4 s (5×5×5 k-mesh, bands at 6 k-points) to 6 s (5×5×5 k-mesh, bands at 12 k-points) on 4 vCPUs (AMD EPYC), summing to 21 s.", "Our DFT code, HSE06 single point with band energies (2 atoms, 5×5×5 k-mesh, bands at 1 k-point): 5 s on 16 vCPUs (AMD EPYC).", "Our DFT code, r²SCAN DFPT Γ-point phonons, permittivity and Born charges with their ground state (2 atoms, 6×6×6 k-mesh, further k-points of its own for the field's response): 11 s on 4 vCPUs (AMD EPYC).", "pydefect, finite-size charge corrections, 17 runs: 2 to 3 s each on 4 vCPUs (AMD EPYC), summing to 50 s.", "Its runs, timed or not, include those on the perfect crystal, and any on an element, but not those behind its hull of competing phases."]}}